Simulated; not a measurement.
{"formula": "BaCoF4", "space_group": "Cmc2_1", "property": "the electronic and static permittivities, Born charges and optical vibrations at Γ", "method": {"name": "the dielectric response, starting from the crystal as relaxed in B3LYP", "program": "our DFT code", "as_run": ["Our DFT code calculated the response to a field and the vibrations at Γ by perturbation theory in B3LYP, for the relaxed crystal, in its magnetic order and averaged over that order's domains. The force constants come from a coarser k-mesh than usual, on which soft polar vibrations come out too soft."], "in_general": "Perturbation theory gives the electronic permittivity and, except in most magnets, the Born charges. Where it can't take the ground state's functional, another stands in. Harmonic vibrations give the ions' part. Against measurements, r²SCAN's electronic permittivity was typically 5% off (HSE06's 2%), at worst 31% high or 66% low, and the top frequency 3%. Across 120 crystals, r²SCAN's static permittivity was typically 4% off below 20, and 21% above. Our DFT code gives the electrons' response and force constants. A repeat uses VASP. Our own scripts take slopes where runs give only forces or Berry phases, impose symmetry and sum rules, find the modes, and apply Gonze and Lee's formulas."}, "notes": ["Our DFT code calculated the response to a field and the vibrations at Γ by perturbation theory in B3LYP, for the relaxed crystal, in its magnetic order and averaged over that order's domains. The force constants come from a coarser k-mesh than usual, on which soft polar vibrations come out too soft."], "caution": "Some of these results are doubtful; see the notes after them.", "values": {"electronic_permittivity": null, "static_permittivity": null, "refractive_index": null, "birefringence": null, "lowest_optical_vibration_at_Γ_in_cm⁻¹": null, "highest_vibration_at_Γ_without_the_longitudinal_shift_in_cm⁻¹": null, "highest_vibration_at_Γ_with_the_longitudinal_shift_in_cm⁻¹": null}, "structure": {"cell": {"a": 4.211, "b": 14.962, "c": 5.973}, "sites": [["Ba", "4a", 0, 0.15, 0], ["Co", "4a", 0, 0.4149, 0.0468], ["F", "4a", 0, 0.079, 0.5614], ["F", "4a", 0, 0.3013, 0.2364], ["F", "4a", 0, 0.339, 0.7686], ["F", "4a", 0, 0.4694, 0.3704]], "relaxed_in": "B3LYP", "starting_structure": "a measured one from the Crystallography Open Database"}, "notes_on_the_results": {"notes": ["This tool's values are printed only as calculated, and are too unsure to count as results. It has a soft vibration that may be polar, which may need a finer k-mesh than is used for a cell of this size.", "Electronic permittivity ε∞, with the ions held: 2.40 along a, 2.27 along b and 2.35 along c, with a mean of 2.34. Well below the gap and above the vibrations, the mean gives a refractive index of 1.529, and the birefringence is 0.041.", "Born charges in e, as means over directions: Ba +2.62 (principal values +2.29, +2.75 and +2.81), Co +2.22, F1 −1.20 (principal values −1.79, −1.01 and −0.79), F2 −1.23 (principal values −1.42, −1.18 and −1.10), F3 −1.23 (principal values −1.52, −1.21 and −0.95), F4 −1.18 (principal values −1.64, −0.96 and −0.94). For a shift and a field along c they are +2.63, +2.28, −0.98, −1.19, −1.46 and −1.28.", "The static permittivity is too unsure to count as a result. It rests on a soft polar vibration, at about 45 cm⁻¹, which may need a finer k-mesh than this calculation has. As calculated, the static permittivity would be 8.45 along a, 19.8 along b and 8.59 along c, with a mean of 12.3. The polar vibrations' mean frequency, weighted by what each adds and taken over inverse squares, is only roughly 63 cm⁻¹.", "Optical vibrations at Γ, without the longitudinal shift, run from 45 to 456 cm⁻¹, and number 33. The lowest one's kinetic energy is 57% Ba and 34% F, and the highest one's 97% F. With the field that a long polar wave brings, the highest frequency in any direction is 473 cm⁻¹, and that vibration's kinetic energy is 84% F and 15% Co."], "on_the_method": {"caveats": ["This tool's values are printed only as calculated, and are too unsure to count as results. It has a soft vibration that may be polar, which may need a finer k-mesh than is used for a cell of this size.", "The static permittivity is too unsure to count as a result. It rests on a soft polar vibration, at about 45 cm⁻¹, which may need a finer k-mesh than this calculation has."]}}, "run_times": {"this_calculation": ["Our DFT code, B3LYP DFPT Γ-point phonons with their ground state (24 atoms, 12 k-points, spin-polarised): 2.6 h on 32 vCPUs (AMD EPYC).", "Our DFT code, B3LYP single point (24 atoms, 18 k-points, spin-polarised): 65 s on 16 vCPUs (AMD EPYC).", "Our DFT code, B3LYP DFPT permittivity and Born charges with their ground state (24 atoms, 18 k-points, spin-polarised): 56 min on 32 vCPUs (Intel Xeon).", "Together these used 114 vCPU-hours."]}}